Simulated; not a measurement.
{"formula": "EuO", "space_group": "Fm-3m", "property": "sound speeds, the Debye temperature, and rough estimates of the thermal conductivity", "method": {"name": "Christoffel's equation for sound, starting from the crystal as relaxed in PBE", "program": "dft", "run_in": "PBE", "by_quantity": ["Debye temperature, longitudinal speed of sound, transverse speed of sound: PBE, from the elastic constants"], "in_general": "The elastic constants, from strained cells in the ground state's own method, give the speeds and the Debye temperature. Cahill's model gives the conductivity of a glass, and Slack's formula a rough one for the crystal, with no scattering calculated and the anharmonicity guessed from Poisson's ratio. In our test on 51 measured crystals, with r²SCAN's elastic constants, Slack's was typically off by a factor of 2.6, either way. The ground state's own program gives the stresses. Our own scripts fit the elastic constants to them, and apply the published formulas.", "caveats": ["The ground state's runs didn't search the filling of the open d or f shell, so a state of lower energy, perhaps with a gap, may have been missed."]}, "values": {"longitudinal_sound_speed_of_a_polycrystal_in_km/s": 4.58, "shear_sound_speed_of_a_polycrystal_in_km/s": 2.7, "Debye_mean_of_the_sound_speeds_in_km/s": 2.99, "highest_sound_speed_in_any_direction_in_km/s": 4.78, "lowest_sound_speed_in_any_direction_in_km/s": 2.55, "acoustic_impedance_of_a_polycrystal_in_MRayl": 39.4, "Debye_temperature_from_the_elastic_constants_in_K": 351, "least_lattice_thermal_conductivity_at_300_K_by_Cahill's_model_in_W/(m_K)": 0.8, "lattice_thermal_conductivity_at_300_K_by_Slack's_formula_in_W/(m_K)": null}, "structure": {"cell": {"a": 5.062}, "sites": [["Eu", "4a", 0, 0, 0], ["O", "4b", 0.5, 0.5, 0.5]], "relaxed_in": "PBE", "starting_structure": "a measured one from the Crystallography Open Database"}, "notes_on_the_results": {"notes": ["Sound, from the elastic constants by the DFT code's PBE: in a polycrystal 4.58 km/s lengthwise and 2.70 in shear, from a bulk modulus of 96.5 GPa, a shear modulus of 62.8 GPa and a density of 8.60 g/cm³. Its acoustic impedance is 39.4 MRayl.", "The three waves' speeds in km/s are 4.78, 2.55 and 2.55 along a. Over all directions they range from 2.55 to 4.78.", "Debye temperature: 351 K, from a mean speed of 2.99 km/s, which is over the single crystal's directions and weights the slowest waves most.", "Cahill's model gives 0.80 W/(m K) at 300 K for the conductivity that its lattice would have as a glass, which is roughly the least that it could have.", "In PBE it is a metal, whose electrons carry and scatter heat, so Slack's estimate is left out."]}, "run_times": {"this_calculation": ["PBE relaxation in a fixed cell for the elastic constants, 2 runs (2 atoms, 23×23×23 k-mesh, spin-polarised, 1 step): 22 to 47 s each on 16 vCPUs (Intel Xeon).", "PBE relaxation in a fixed cell for the elastic constants (2 atoms, 23×23×23 k-mesh, spin-polarised, 1 step): 8 s on 4 vCPUs (Intel Xeon).", "Together these used 19 vCPU-minutes."]}}